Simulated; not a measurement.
{"formula": "C5H4IN2O2Rh", "space_group": "P2_1/c", "property": "Bader charges", "method": {"name": "r²SCAN+rVV10, with Bader's analysis of the density", "program": "our DFT code", "known_error": "In our tests on over 100 crystals, our DFT code's and VASP's mean charges of an element differed by 0.01 e in the median, and by about 0.3 e at most, in perchlorates, where our DFT code's match a calculation with all the electrons."}, "notes": ["Sites are numbered by element in the order of the structure's list, and are given only where an element's atoms differ by 0.05 e or more.", "A Bader charge is not an oxidation state: in a salt it's usually smaller, and in an alloy it also counts how the atoms share the space.", "Our own script averages the atoms' charges, and gives any maximum of the density on a bond between two like atoms of a non-metal or metalloid to those atoms.", "The values leave out spin–orbit coupling.", "The remaining notes are on the crystal's structure and ground state.", "In a crystal of molecules, the gap in r²SCAN+rVV10 was typically 35 to 45% narrower than by G₀W₀ in our tests."], "structure": {"cell": {"a": 10.254, "b": 6.795, "c": 14.428, "beta": 121.09}, "sites": [["Rh", "4e", 0.009, 0.1077, 0.226], ["C", "4e", 0.0851, 0.608, 0.4227], ["C", "4e", 0.1961, 0.1054, 0.2387], ["C", "4e", 0.3453, 0.6186, 0.3702], ["C", "4e", 0.3677, 0.5962, 0.2266], ["C", "4e", 0.4525, 0.6105, 0.3383], ["O", "4e", 0.1393, 0.6087, 0.5149], ["O", "4e", 0.3135, 0.1041, 0.2473], ["N", "4e", 0.2038, 0.6091, 0.2838], ["N", "4e", 0.2208, 0.5953, 0.1976], ["H", "4e", 0.1263, 0.5896, 0.1224], ["H", "4e", 0.3628, 0.6326, 0.4503], ["H", "4e", 0.4006, 0.5868, 0.167], ["H", "4e", 0.4254, 0.1174, 0.1112], ["I", "4e", 0.1707, 0.1094, 0.4438]], "relaxed_in": "r²SCAN+rVV10", "starting_structure": "a measured one from the Crystallography Open Database"}, "values": {"mean_charges_e": {"Rh": 0.58, "C": 0.61, "O": -1.2, "N": -0.82, "H": 0.21, "I": -0.45}, "charges_of_unlike_sites_e": {"C1": 1.08, "C2": 1.08, "C3": 0.47, "C4": 0.44, "C5": 0.0, "N1": -0.78, "N2": -0.86, "H1": 0.49, "H2": 0.1, "H3": 0.14, "H4": 0.11}, "mean_basin_volumes_Å3": {"Rh": 18.6, "C": 11.0, "O": 19.5, "N": 11.8, "H": 5.7, "I": 47.4}}, "ground_state": {"method": "r²SCAN+rVV10", "program": "our DFT code", "energy_above_hull_meV_per_atom": 244, "magnetic_order": "none"}, "notes_on_the_results": {"notes": ["The basins leave out 4% of the cell, where the density is under 0.001 electrons per bohr³."]}, "run_times": {"this_property": ["Our DFT code, r²SCAN+rVV10 single point with Bader charges (60 atoms, 48 k-points): 58 s on 16 vCPUs (Intel Xeon)."]}}